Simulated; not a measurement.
{"material": "amorphous SiO₂/largely crystalline HfO₂ with an oxide layer of 75% Ta and 25% Dy", "family": "dipole layers between amorphous silica and largely crystalline hafnia", "design": {"dopant": "Dy", "codopant": "Ta", "share": 75}, "added_cations_1e14_per_cm2": {"Dy": 1.81, "Ta": 5.44}, "method": "Learned potentials made this structure. NEP89 quenched the two films, and PET-MAD relaxed them, and then, with every mass set to 25 u, melted the middle of the stack at 5000 K, held it at 3200 K for 4.5 ps, cooled it to 1400 K in 9 ps and then to 100 K, and relaxed it. r²SCAN in our DFT code at 500 eV (PAW, Γ point, dipole correction) then relaxed it for up to 12 steps, towards 0.12 eV/Å. Atoms tagged 0 stayed where the potentials put them, and those tagged 2 moved as one body. The undoped stacks' and crystalline oxides' values were calculated beforehand in our DFT code, with the same PAW files. A threshold shift is the vacuum step of a blank, which is the same stack with a layer of HfO₂, less this stack's. The learned potential is poor for open 4f shells, so it melted Y in place of Dy, and only the DFT relaxation tells the two apart. There Dy is trivalent, with its 4f electrons held in the core, so their levels are left out of the gap.", "check_against_measurements": "This method missed its check: for six elements, differences between mean shifts were 0.32 V off, where 0.25 was allowed and predicting no change gives 0.44. That supports a large change's direction, and not its size. The other quantities are unchecked. Measured with Dy alone, in other stacks: about −0.25 V from a 1 nm cap, of which an unknown share reached the interface (Van Elshocht et al., Journal of Vacuum Science and Technology B 27, 209, 2009).", "limits": "There is no silicon channel, gate metal or fixed charge, and the layer was put at the interface by hand. The potentials have no explicit long-range electrostatics. PET-MAD's energies favour large dipoles more than r²SCAN's do, so it probably exaggerates differences between layers. The slab's free faces can set its gap. The melt's height is fixed by an assumed volume for each oxide, which the added thickness mostly repeats.", "note": "This is one small glass. Its step scatters from glass to glass by 0.6 to 1.2 V, depending on the layer, so only the mean of many is a prediction. A state's shares are as our DFT code divides it among the atoms, and another division would give other shares.", "caution": "Some of these results are doubtful; see the notes after them.", "zero_of_the_shifts": "The blank only adds HfO₂ to HfO₂, which should shift nothing, yet its vacuum step lies 0.26 ± 0.05 V from that of the stack with no layer, for an unknown cause. So the zero of these shifts is unsure by about that much, and those from the blank were mostly more negative than the measured ones. This layer's mean shift is negative from the blank and positive from the stack with no layer, so the calculation doesn't show which way it moves a threshold.", "threshold_shift_of_all_cells_V": {"mean": -0.129, "standard_error": 0.079, "cells": 127, "mean_from_the_stack_with_no_layer": 0.136}, "r2SCAN": {"vacuum_step_hafnia_less_silica_eV": -2.016, "slab_gap_eV": 3.854, "highest_filled_state_shares": {"Si": 0.03, "O": 0.95, "Hf": 0.0, "Ta": 0.0, "Dy": 0.01}, "lowest_empty_state_shares": {"Si": 0.0, "O": 0.37, "Hf": 0.23, "Ta": 0.39, "Dy": 0.01}, "threshold_shift_V": 0.237, "largest_force_left_eV_per_angstrom": 0.103, "dopants": {"Dy": {"effective_coordination_number": 5.15, "oxygen_bond_angstrom": 2.268, "share_of_its_oxygens_on_Si": 0.09, "share_of_its_oxygens_on_Hf": 0.55}, "Ta": {"effective_coordination_number": 5.09, "oxygen_bond_angstrom": 1.958, "share_of_its_oxygens_on_Si": 0.04, "share_of_its_oxygens_on_Hf": 0.67}}, "Si_O_Si_bridges": 47, "oxygens_on_one_Si": 2, "O_O_bonds": 0}, "structure_from_the_learned_potentials": {"cell_angstrom": [10.5, 10.5, 30.0], "elements": "Si O O Si O O O O O O O O O O Si O O O O Si O Si O Si O O O Si O O Si O Si Si O O O O O Si O O Si Si Si Si Si O O O O O O Si Si O O O Si Si Si Si O O O O O O Si Si O O O O O Hf O O Hf Hf O O O Hf Hf O Hf O Hf O O Hf O O O O O O O O O O Hf Hf O Hf O Hf Hf Hf O O Hf O O O O O O O O Hf O O O O O O Hf O O Hf O Hf Hf O Hf O Hf Hf Hf O O O O Ta O O O Ta O O Ta Dy O O O O O O O Dy O O O Ta Ta O Ta O", "tags": "01100000110010110111111101010010011001101110101111100110110000110000011012222112121222122211122222122121112111112111221112112121122211112221212211111111111111111111111111", "positions_angstrom": [[5.218, 5.362, 8.159], [1.422, 6.171, 11.689], [7.996, 3.916, 9.457], [4.324, 3.213, 6.271], [1.137, 1.319, 6.086], [6.629, 0.207, 6.289], [0.399, 10.289, 8.24], [4.559, 6.758, 7.6], [2.414, 4.298, 10.056], [2.334, 1.226, 12.839], [2.836, 3.386, 5.629], [2.194, 7.564, 6.816], [0.914, 8.09, 9.968], [7.838, 1.337, 8.406], [1.426, 3.146, 9.491], [9.63, 6.072, 10.242], [4.456, 1.588, 6.399], [9.176, 9.406, 9.991], [5.522, 6.79, 12.091], [8.857, 1.362, 12.251], [5.316, 5.421, 9.789], [4.402, 9.844, 9.646], [3.618, 0.36, 10.628], [6.175, 2.519, 12.016], [0.028, 6.51, 5.668], [8.76, 10.253, 12.457], [10.154, 7.907, 7.821], [0.262, 7.007, 10.996], [5.563, 3.87, 5.394], [4.366, 4.037, 7.693], [1.218, 2.166, 12.191], [4.326, 9.26, 6.448], [7.028, 4.199, 6.096], [9.347, 4.81, 9.25], [10.044, 7.954, 12.096], [3.38, 8.829, 8.812], [7.637, 2.713, 6.304], [5.383, 9.046, 10.688], [4.88, 1.718, 12.546], [1.472, 2.885, 6.365], [3.766, 5.06, 12.059], [7.6, 8.048, 11.408], [6.107, 8.277, 11.938], [0.607, 7.782, 6.498], [2.276, 4.818, 11.592], [0.201, 0.11, 6.619], [8.899, 8.949, 11.529], [6.114, 4.145, 12.049], [10.273, 1.845, 12.855], [7.516, 2.062, 12.85], [3.876, 9.711, 13.036], [1.792, 2.91, 7.957], [9.182, 0.542, 6.308], [5.22, 5.354, 11.429], [7.791, 2.302, 9.688], [9.522, 5.233, 7.718], [6.37, 2.124, 10.443], [1.366, 1.938, 10.57], [10.381, 8.952, 9.054], [7.81, 1.194, 6.804], [5.103, 0.162, 6.841], [3.623, 8.076, 7.387], [10.45, 3.72, 9.576], [8.922, 1.724, 10.681], [5.194, 0.178, 8.448], [0.514, 9.245, 5.784], [6.644, 5.122, 7.391], [0.252, 3.848, 5.892], [9.777, 5.136, 6.13], [3.71, 0.584, 12.253], [1.527, 3.725, 12.507], [8.309, 4.967, 5.409], [8.423, 2.249, 19.478], [5.435, 8.407, 22.781], [5.436, 5.688, 22.596], [1.938, 6.942, 24.178], [1.937, 5.689, 22.596], [2.0, 3.306, 15.951], [8.92, 5.842, 20.494], [5.433, 1.687, 24.17], [3.68, 4.57, 21.019], [3.683, 0.394, 24.534], [3.691, 7.073, 20.514], [7.184, 9.525, 23.067], [0.185, 4.28, 23.084], [1.932, 3.162, 22.788], [2.245, 1.607, 16.903], [7.182, 2.834, 24.604], [8.932, 1.687, 24.172], [8.935, 3.165, 22.791], [5.796, 2.34, 19.712], [5.491, 6.048, 20.548], [7.17, 4.595, 20.898], [7.184, 8.089, 24.6], [1.928, 0.438, 22.583], [8.939, 5.693, 22.603], [8.932, 0.44, 22.583], [1.937, 8.409, 22.78], [7.248, 7.167, 20.646], [0.182, 2.834, 24.606], [5.433, 0.436, 22.582], [0.177, 4.452, 20.71], [3.685, 4.277, 23.077], [1.941, 0.691, 20.445], [0.214, 6.978, 20.797], [1.994, 5.89, 20.432], [3.686, 8.091, 24.599], [3.458, 8.543, 18.955], [3.815, 3.236, 19.421], [10.324, 3.133, 19.046], [3.958, 5.5, 16.584], [1.736, 9.84, 18.916], [5.436, 6.941, 24.179], [6.068, 10.161, 15.906], [8.62, 7.327, 14.895], [8.69, 4.567, 18.835], [7.182, 0.392, 24.539], [3.688, 5.646, 24.551], [1.832, 7.278, 18.852], [7.193, 9.956, 20.899], [1.103, 6.239, 15.879], [3.686, 9.525, 23.063], [6.466, 10.365, 18.595], [6.396, 8.926, 13.442], [7.186, 5.646, 24.557], [10.421, 1.556, 17.577], [8.936, 8.412, 22.789], [0.151, 9.743, 20.958], [9.003, 0.599, 20.487], [5.435, 3.161, 22.785], [0.193, 5.646, 24.56], [1.932, 1.687, 24.171], [1.195, 0.098, 15.894], [5.302, 0.485, 20.407], [7.381, 8.547, 19.043], [4.153, 0.118, 18.642], [0.187, 9.527, 23.065], [0.18, 0.392, 24.54], [8.938, 6.944, 24.185], [0.223, 8.418, 19.345], [7.184, 4.279, 23.082], [0.183, 1.731, 20.596], [3.683, 2.835, 24.6], [0.19, 8.09, 24.599], [5.357, 4.709, 19.009], [5.451, 6.551, 16.978], [4.135, 2.47, 17.532], [7.387, 8.059, 17.076], [2.548, 4.787, 18.768], [10.11, 10.294, 16.775], [9.137, 9.874, 18.847], [3.79, 0.567, 16.065], [2.032, 4.985, 16.799], [9.501, 6.449, 16.752], [3.7, 9.69, 20.895], [8.728, 10.086, 15.544], [3.629, 1.762, 20.821], [9.052, 7.206, 18.908], [3.939, 8.145, 17.069], [6.874, 5.288, 17.168], [5.729, 7.379, 15.308], [4.211, 9.172, 15.053], [10.455, 8.48, 17.191], [6.75, 2.375, 17.26], [0.293, 4.586, 17.646], [5.406, 0.883, 17.242], [6.993, 3.61, 18.671], [5.538, 7.454, 18.843], [7.398, 8.648, 15.15], [1.963, 2.237, 18.916]]}, "structure_after_r2SCAN": {"cell_angstrom": [10.5, 10.5, 30.0], "elements": "Si O O Si O O O O O O O O O O Si O O O O Si O Si O Si O O O Si O O Si O Si Si O O O O O Si O O Si Si Si Si Si O O O O O O Si Si O O O Si Si Si Si O O O O O O Si Si O O O O O Hf O O Hf Hf O O O Hf Hf O Hf O Hf O O Hf O O O O O O O O O O Hf Hf O Hf O Hf Hf Hf O O Hf O O O O O O O O Hf O O O O O O Hf O O Hf O Hf Hf O Hf O Hf Hf Hf O O O O Ta O O O Ta O O Ta Dy O O O O O O O Dy O O O Ta Ta O Ta O", "tags": "01100000110010110111111101010010011001101110101111100110110000110000011012222112121222122211122222122121112111112111221112112121122211112221212211111111111111111111111111", "positions_angstrom": [[5.218, 5.362, 8.159], [1.486, 6.277, 11.788], [7.926, 3.927, 9.502], [4.324, 3.213, 6.271], [1.137, 1.319, 6.086], [6.629, 0.207, 6.289], [0.399, 10.289, 8.24], [4.559, 6.758, 7.6], [2.108, 4.418, 10.019], [2.369, 1.382, 12.831], [2.836, 3.386, 5.629], [2.194, 7.564, 6.816], [0.901, 8.106, 9.999], [7.838, 1.337, 8.406], [1.319, 3.123, 9.455], [9.775, 5.921, 10.256], [4.456, 1.588, 6.399], [9.115, 9.32, 9.955], [5.332, 6.689, 11.992], [8.813, 1.262, 12.235], [5.27, 5.331, 9.78], [4.372, 9.867, 9.621], [3.612, 0.41, 10.595], [6.171, 2.447, 12.037], [0.028, 6.51, 5.668], [8.607, 10.159, 12.393], [10.154, 7.907, 7.821], [0.278, 6.989, 11.011], [5.563, 3.87, 5.394], [4.366, 4.037, 7.693], [1.15, 2.17, 12.177], [4.326, 9.26, 6.448], [7.028, 4.199, 6.096], [9.326, 4.735, 9.225], [9.943, 7.88, 12.074], [3.38, 8.829, 8.812], [7.637, 2.713, 6.304], [5.328, 9.013, 10.626], [4.921, 1.596, 12.584], [1.472, 2.885, 6.365], [3.674, 4.8, 11.989], [7.504, 7.911, 11.341], [5.986, 8.14, 11.811], [0.607, 7.782, 6.498], [2.139, 4.823, 11.587], [0.201, 0.11, 6.619], [8.787, 8.847, 11.48], [6.065, 4.074, 12.073], [10.256, 1.673, 12.839], [7.523, 2.023, 12.869], [3.645, 9.679, 12.935], [1.792, 2.91, 7.957], [9.182, 0.542, 6.308], [5.122, 5.211, 11.401], [7.775, 2.291, 9.695], [9.522, 5.233, 7.718], [6.361, 2.071, 10.463], [1.346, 1.947, 10.565], [10.381, 8.952, 9.054], [7.81, 1.194, 6.804], [5.103, 0.162, 6.841], [3.623, 8.076, 7.387], [10.281, 3.476, 9.372], [8.895, 1.682, 10.688], [5.194, 0.178, 8.448], [0.514, 9.245, 5.784], [6.644, 5.122, 7.391], [0.252, 3.848, 5.892], [9.777, 5.136, 6.13], [3.663, 0.598, 12.228], [1.276, 3.768, 12.457], [8.309, 4.967, 5.409], [7.776, 1.898, 19.313], [4.77, 8.008, 22.603], [4.771, 5.289, 22.419], [1.273, 6.544, 24.001], [1.272, 5.29, 22.419], [1.366, 2.941, 15.788], [8.261, 5.465, 20.321], [4.768, 1.288, 23.992], [3.013, 4.202, 20.852], [3.018, -0.005, 24.357], [3.028, 6.711, 20.37], [6.519, 9.126, 22.889], [-0.48, 3.881, 22.906], [1.267, 2.763, 22.61], [1.615, 1.255, 16.766], [6.516, 2.435, 24.426], [8.266, 1.288, 23.995], [8.269, 2.766, 22.614], [5.132, 1.958, 19.516], [4.814, 5.681, 20.377], [6.522, 4.196, 20.701], [6.519, 7.69, 24.423], [1.263, 0.04, 22.406], [8.274, 5.294, 22.425], [8.266, 0.041, 22.406], [1.272, 8.01, 22.602], [6.578, 6.779, 20.5], [-0.483, 2.435, 24.428], [4.768, 0.037, 22.405], [-0.487, 4.067, 20.552], [3.019, 3.878, 22.899], [1.293, 0.331, 20.269], [-0.446, 6.593, 20.629], [1.345, 5.524, 20.261], [3.021, 7.692, 24.422], [2.804, 8.19, 18.794], [3.166, 2.87, 19.265], [9.68, 2.768, 18.885], [3.315, 5.22, 16.423], [1.049, 9.494, 18.724], [4.77, 6.542, 24.002], [5.426, 9.849, 15.768], [8.015, 7.003, 14.813], [8.054, 4.223, 18.635], [6.516, -0.006, 24.362], [3.023, 5.247, 24.374], [1.188, 6.929, 18.698], [6.538, 9.578, 20.725], [0.44, 5.847, 15.72], [3.02, 9.126, 22.885], [5.758, 9.986, 18.449], [6.143, 8.773, 13.31], [6.52, 5.247, 24.379], [9.821, 1.182, 17.438], [8.27, 8.013, 22.611], [-0.519, 9.363, 20.79], [8.346, 0.239, 20.315], [4.77, 2.762, 22.607], [-0.472, 5.248, 24.382], [1.266, 1.288, 23.994], [0.606, -0.285, 15.74], [4.634, 0.128, 20.239], [6.707, 8.18, 18.915], [3.443, -0.186, 18.484], [-0.479, 9.128, 22.887], [-0.485, -0.007, 24.362], [8.272, 6.545, 24.007], [-0.44, 8.042, 19.188], [6.519, 3.88, 22.904], [-0.474, 1.35, 20.427], [3.017, 2.436, 24.423], [-0.476, 7.691, 24.421], [4.697, 4.334, 18.864], [4.816, 6.291, 16.778], [3.475, 2.15, 17.367], [6.668, 7.708, 16.966], [1.923, 4.444, 18.598], [9.54, 9.915, 16.655], [8.477, 9.513, 18.682], [3.166, 0.248, 15.921], [1.409, 4.62, 16.628], [8.86, 6.045, 16.617], [3.032, 9.319, 20.711], [8.134, 9.791, 15.453], [2.978, 1.397, 20.679], [8.38, 6.847, 18.763], [3.33, 7.849, 16.917], [6.198, 4.978, 17.034], [5.095, 7.136, 15.1], [3.567, 8.896, 14.884], [9.805, 8.081, 17.051], [6.1, 2.052, 17.094], [-0.32, 4.221, 17.509], [4.759, 0.563, 17.098], [6.343, 3.285, 18.504], [4.858, 7.101, 18.704], [6.828, 8.358, 15.06], [1.315, 1.898, 18.782]]}, "notes_on_the_results": {"known_limit": "Where our DFT code holds a lanthanide's 4f shell in the core, it uses pslibrary's PAW files with an added f projector. That projector was set by agreement with VASP, so a repeat in VASP isn't wholly independent. "}, "run_times": ["melt and quench of 2 cells with the learned potential PET-MAD, 64 runs (170 atoms): 2,599 to 6,915 s each on 4 vCPUs (AMD EPYC, Intel Xeon).", "r²SCAN relaxation in our DFT code, 128 runs (170 atoms): 125 to 1,267 s each on 16 vCPUs (AMD EPYC, Intel Xeon).", "HSE06 single point in our DFT code, 4 runs (170 atoms): 543 to 1,200 s each on 16 vCPUs (AMD EPYC, Intel Xeon)."]}